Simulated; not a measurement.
{"formula": "TbZn3", "space_group": "Pnma", "property": "orbital make-up of the electronic states", "method": {"name": "r²SCAN, with Löwdin's projections of the states", "program": "our DFT code", "known_error": "In our tests on 61 crystals, our DFT code and VASP agreed within 0.05 eV on a centre and 1 point on a share nine times in ten, but another choice of orbitals often changes a share by 10 to 60% of itself, and typically moves a centre by 0.1 eV, or by 0.3 for an early metal's d and 0.7 for a metal's p."}, "notes": ["Our DFT code projects the states on free atoms' orbitals, made orthogonal by Löwdin's method, and our own script averages over energy, so counts and shares are approximate.", "A shell's centre is the mean energy of the middle 80% of its filled states, over all its element's atoms, and its marks are the means around their 10% and 90% points. Its count includes its share of the bonds, so a formally empty shell has one too.", "In our tests against measurement (in arXiv:1505.05245 and arXiv:2007.11150), r²SCAN put the d states of Zn and Cd 1.6 to 3.2 eV too high.", "Energies are from the Fermi level, and states are counted down to −17 eV. A shell may have gaps between its marks, so its centre is a mean and needn't be a level. Weight in a distant band can pull a mark far out, and the centre too.", "Densities of states are of both spins, and are converged to about 5%, except beside narrow peaks and in dips. Those at the Fermi level are averaged over about 0.1 eV, so beside a steep edge they take in its tail.", "The d shell of Tb is wide enough to take in part of the neighbours' states, so its weight in the filled states and at the Fermi level can be too high.", "The remaining notes are on the crystal's structure and ground state.", "Tb is calculated as trivalent, with its 4f electrons held in the core, so their moment and levels are left out. Its PAW file is pslibrary's, regenerated with an added f projector that was set by agreement with VASP."], "caution": "Some of these results are doubtful; see the notes after them.", "structure": {"cell": {"a": 6.642, "b": 4.354, "c": 9.982}, "sites": [["Tb", "4c", 0.2192, 0.25, 0.1594], ["Zn", "4c", 0.0852, 0.25, 0.8531], ["Zn", "4c", 0.2777, 0.25, 0.4549], ["Zn", "4c", 0.4637, 0.25, 0.8942]], "relaxed_in": "r²SCAN", "starting_structure": "a calculated one from the Materials Project"}, "values": {"filled_shells": {"Tb 5d": {"electrons_per_atom": 2.9, "centre_eV": -2.0, "lower_mark_eV": -6.0, "upper_mark_eV": -0.2}, "Zn 3d": {"electrons_per_atom": 9.9, "centre_eV": -7.3, "lower_mark_eV": -7.8, "upper_mark_eV": -6.8}}, "states_at_the_fermi_level_per_eV_per_atom": 0.43, "mean_states_per_eV_per_atom_in_ranges_from_the_fermi_level": {"−1.5 to 0 eV": 0.53, "−0.3 to 0 eV": 0.56, "0 to 0.3 eV": 0.33, "0 to 1.5 eV": 0.33}, "shares_at_the_fermi_level_percent": {"Tb 5d": 58, "Zn 3d": 2, "the rest": 41}, "states_at_the_fermi_level_per_eV_per_atom_of_its_element": {"Tb 5d": 1.0, "Zn 3d": 0.01}}, "ground_state": {"method": "r²SCAN", "program": "our DFT code", "energy_above_hull_meV_per_atom": 0, "magnetic_order_without_4f_moments": "none"}, "notes_on_the_results": {"notes": ["Within 1.5 eV of the Fermi level the density of states, per eV and atom and averaged over about 0.1 eV, is highest (0.66) at −0.30 eV. It stays above half of that from −1.43 to +0.13 eV. Within 1.5 eV of the Fermi level it is lowest (0.24) at +0.50 eV.", "The rest of the states lies in shells that aren't named, such as most elements' outer s, or in no orbital, as between the atoms. At the Fermi level it is so large that the named shells are a poor description. Most metals' empty p shells aren't projected on, so their neighbours' counts and shares take in part of that weight."]}, "run_times": {"this_property": ["Our DFT code, r²SCAN single point with density of states (16 atoms, 192 k-points, 1,050-point k-mesh for the density of states): 53 s on 16 vCPUs (AMD EPYC)."]}}